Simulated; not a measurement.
{"formula": "Mo3Se4", "space_group": "R-3", "property": "band gap", "method": {"name": "HSE06, without phonons or spin–orbit coupling", "program": "dft", "known_error": "In our tests HSE06 closed several narrow gaps, of up to 0.3 eV, and an optical one of 0.75 eV. A zero can also be false where the real crystal has a lower symmetry."}, "notes": ["The calculation keeps the crystal's symmetry, so it could miss a gap that needs orbitals or charges to order, or atoms to pair."], "caution": "The crystal's structure or ground state is in some doubt; see the notes after the results.", "values": {"band_gap_eV": 0.0}, "measured": ["Measured: band gap 0 eV (Chevrel phase, a metal, no gap)."], "structure": {"cell": {"a": 9.735, "c": 11.356}, "sites": [["Mo", "18f", 0.0149, 0.164, 0.3994], ["Se", "6c", 0, 0, 0.2206], ["Se", "18f", 0.0118, 0.3753, 0.2501]], "relaxed_in": "r²SCAN", "starting_structure": "a measured one from the Crystallography Open Database"}, "ground_state": {"method": "r²SCAN", "program": "dft", "energy_above_hull_meV_per_atom": 38, "band_gap_eV": 0.0, "magnetic_order": "none"}, "notes_on_the_results": {"notes": ["The bands touch, cross or nearly do, so any gap is under 0.05 eV.", "The band edges aren't followed once the gap has closed, so how far the bands overlap or have crossed is unknown.", "The remaining notes are on the crystal's structure and ground state.", "Its volume ends 5% larger than in the measured structure from which it began, which is beyond the usual error."]}, "run_times": {"this_property": ["HSE06 single point with band energies, 3 runs (14 atoms, 54 k-points): from 3.3 min (bands at 4 k-points) to 6.3 min (bands at 14 k-points) on 16 vCPUs (AMD EPYC), summing to 16 min.", "HSE06 single point (14 atoms, 54 k-points): 93 s on 16 vCPUs (AMD EPYC).", "Together these used 4.6 vCPU-hours."]}}